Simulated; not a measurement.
{"film": "amorphous In–Ga–Zn oxide (In:Ga:Zn = 1:1:2)", "defect": "an oxygen vacancy", "method": "Plane-wave PAW DFT in VASP 6.6.1, with the potentials In_d, Ga_d_GW, Zn, O and H, at 450 eV, in a periodic amorphous cell of about 72 metal atoms, made self-consistent at the one k-point (¼, ¼, ¼). Each run begins with a rough one in PBEsol, which in a charged cell gives a BRMIX warning, as it starts from neutral atoms. Every run is a single point at a structure that r²SCAN relaxed in our DFT code, in a cell that a learned potential had quenched. A defect's structure is a minimum from a search about one site. It needn't be the lowest there, nor its charge the stable one. The cell has one defect for about 100 O, and a uniform background cancels any charge. Its O are matched to the perfect film's by the least movement, which also names any vacant site, and a distance from the defect is from the nearest of that site and its H. The O K edge is the absorption of X-rays by one O's 1s electron, in the dipole approximation, as the mean of three polarisations. The cell is made self-consistent, without spin, with a whole 1s electron or half of one taken from that O and from the cell, in the meta-GGA r²SCAN or LAK. With that density held, the empty levels are found at four special k-points. A line's energy is its level, plus the cost in total energy of the whole hole in the same functional, plus one constant for each method, which puts crystalline ZnO's highest peak at 537.6 eV, the median of seven published spectra, which span 1.1 eV. Lines are Gaussians, 1 eV wide at half height, and there are no vibrations or excitations of a second electron. Everything is for 528 to 548 eV. The edge is where the cross-section first reaches 0.25 Mb, the mean energy is weighted by it, and a peak is a maximum that stands out by 3% of the highest. An initial-state shift is the depth of r²SCAN's 1s level with no hole, less the mean in the perfect cell. For that, the levels of the half of the atoms that lie furthest from the defect are aligned with the perfect cell's. The O is the hydroxyl's, or at a vacancy the one within 4 Å whose level the vacancy changes most, up or down. It's compared with the O at the same site of the perfect film. A film's spectrum would be the mean over all its O. In, Ga and Zn count as bonded to O within 2.65, 2.35 and 2.5 Å, and to H within 2.45, 2.2 and 2.25, and H to O within 1.3.", "film's_making": "The film is modelled by 8 cubic, periodic and stoichiometric cells of 162 atoms, with no surface and no hydrogen of their own. A learned potential cooled each from a melt, at 30 K/ps from 1,900 to 700 K, at no pressure. Most compositions were cooled more slowly, but those like this one then tend to crystallise. r²SCAN relaxed the cells to zero pressure, though a cube keeps a shear stress of about 1 GPa, and aged them: it put a vacancy (neutral, and +2) or a proton at each O, or a hydride beside each metal atom, relaxed, undid that and relaxed again, and kept any form that was over 0.04 eV lower with no O–O or metal–metal bond. A wider search can still find lower ones. A sputtered or ALD film isn't made so, and its structure may differ.", "known_errors": "At three sites in r²SCAN with a whole hole, a 3×3×3 mesh in place of the four k-points changed the cross-section by 1% on average, and moved the edge and peaks by at most 0.1 eV, though a faint peak can come or go. No larger cell was tried, and no second code has repeated a spectrum.", "lab_check": "Six measured peaks of crystalline β-Ga₂O₃, In₂O₃ and Mg(OH)₂ were compared with our nearest ones. On the scale that we had fixed beforehand, from the highest peaks of ZnO and MgO, r²SCAN's with a whole hole were 1.0 eV off on average, or 30% of the peaks' spacing, which misses our bar of 15%. That matched different peaks of MgO, so after seeing the spectra we set the scale here on ZnO alone. On it the miss is 0.5 eV (15%) with a whole hole in either functional, which is no fresh test. Half a hole does as well on the oxides, but gives no separate first peak in the hydroxide. The heights weren't checked, and we found no measured spectrum of a film like these or of a defect.", "series": "O K edges: oxygen vacancies in amorphous In–Ga–Zn oxide (In:Ga:Zn = 1:1:2)", "cell": {"name": "cell 3, site 120", "atoms_with_no_defect": "In18 Ga18 Zn36 O90", "side_Å": 12.61, "film's_density_g/cm³": 5.67}, "charge": "0", "metals_about_the_vacant_site_in_the_perfect_film": "In2Zn2", "atoms_within_4_Å_of_the_defect_or_described_below,_by_their_numbers_in_this_cell,_xyz_in_Å": "the vacant site: 0.00 0.00 0.00; Zn 44: -0.90 1.31 -0.48; In 10: 0.45 -0.26 2.09; O 76: -0.80 1.36 1.53; In 5: -1.89 -0.66 -1.70; O 93: 2.53 0.57 -1.22; O 92: 0.48 2.78 -0.77; O 108: 2.37 -0.95 1.59; Zn 52: 1.28 0.23 -2.73; O 83: 1.89 1.87 1.48; Ga 19: 2.17 2.12 -0.32; O 126: -1.43 -2.66 -0.49; O 124: -1.15 -1.76 2.29; O 100: 0.06 -1.29 -2.91; Zn 71: 3.10 -1.06 -0.23; Zn 43: 0.06 -2.87 -1.60; O 123: 2.01 -2.45 -1.22; Zn 38: 0.16 3.12 1.38; O 73: -2.67 2.04 -0.89; O 142: -3.46 -0.53 0.58; Ga 22: -2.85 -1.05 2.19; O 97: 0.60 1.86 -3.41", "about_this_form": ["In r²SCAN this form's highest filled level lies 0.3 to 0.7 eV under the conduction edge. ", "The perfect film here is a lower form of the cell, to which the search for this defect led."], "O": "atom 73", "is": "the most changed O within 4 Å", "neighbours_(and_how_many_O_each_metal_has)": "Ga at 1.82 Å (4 O), Zn at 1.92 Å (4 O), Zn at 1.95 Å (3 O)", "from_the_defect_Å": 3.47, "in_the_perfect_film": "Ga at 1.91 Å (4 O), Zn at 1.98 Å (4 O), Zn at 2.11 Å (4 O), In at 2.45 Å (6 O), Zn at 2.45 Å (4 O)", "moved_from_there_Å": 0.56, "initial-state_shift_in_r²SCAN_eV": -0.5, "of_which_the_change_from_the_perfect_film_eV": -1.1, "absorption_in_the_perfect_film": {"cross-section_in_Mb_at_every_0.5_eV_from_528_eV": {"r²SCAN, whole hole": "0.00 0.00 0.00 0.00 0.00 0.00 0.01 0.03 0.12 0.41 0.87 1.06 0.94 0.92 1.00 1.00 1.02 0.98 0.87 0.78 0.74 0.76 0.73 0.66 0.54 0.45 0.41 0.39 0.38 0.35 0.29 0.25 0.25 0.27 0.27 0.27 0.29 0.33 0.34 0.32 0.32", "r²SCAN, half a hole": "0.00 0.00 0.00 0.00 0.00 0.01 0.02 0.06 0.18 0.43 0.75 0.96 0.97 1.02 1.03 1.01 1.06 1.06 1.04 1.02 1.05 1.03 1.00 0.89 0.76 0.66 0.57 0.53 0.49 0.40 0.34 0.32 0.33 0.32 0.30 0.31 0.36 0.39 0.37 0.35 0.37", "LAK, whole hole": "0.00 0.00 0.00 0.00 0.00 0.00 0.01 0.04 0.15 0.49 0.92 1.02 0.88 0.88 0.95 0.95 1.00 0.94 0.83 0.75 0.71 0.72 0.68 0.61 0.51 0.44 0.41 0.38 0.37 0.33 0.28 0.25 0.25 0.27 0.27 0.26 0.28 0.33 0.34 0.31 0.31"}, "peaks_in_eV_(and_Mb)": {"r²SCAN, whole hole": "533.5 (1.06), 536.0 (1.03)", "r²SCAN, half a hole": "534.8 (1.04), 536.2 (1.07), 538.1 (1.06), 546.5 (0.39)", "LAK, whole hole": "533.3 (1.03), 536.0 (1.00), 546.8 (0.34)"}, "edge_eV": {"r²SCAN, whole hole": 532.29, "r²SCAN, half a hole": 532.17, "LAK, whole hole": 532.2}, "mean_energy_eV": {"r²SCAN, whole hole": 538.18, "r²SCAN, half a hole": 538.45, "LAK, whole hole": 538.15}}, "absorption_with_the_defect": {"cross-section_in_Mb_at_every_0.5_eV_from_528_eV": {"r²SCAN, whole hole": "0.00 0.00 0.00 0.00 0.02 0.05 0.10 0.19 0.25 0.30 0.39 0.55 0.73 0.84 0.87 0.85 0.82 0.83 0.91 1.02 0.96 0.78 0.65 0.56 0.53 0.50 0.47 0.48 0.48 0.48 0.45 0.40 0.38 0.39 0.39 0.38 0.39 0.38 0.35 0.32 0.33", "r²SCAN, half a hole": "0.00 0.00 0.01 0.03 0.06 0.11 0.17 0.20 0.24 0.30 0.40 0.54 0.69 0.80 0.80 0.78 0.79 0.88 1.07 1.18 1.11 0.96 0.82 0.77 0.72 0.66 0.66 0.64 0.64 0.62 0.54 0.50 0.48 0.46 0.45 0.48 0.48 0.44 0.39 0.39 0.36", "LAK, whole hole": "0.00 0.00 0.00 0.00 0.02 0.06 0.12 0.20 0.25 0.31 0.41 0.57 0.73 0.82 0.83 0.80 0.78 0.80 0.91 1.00 0.91 0.73 0.61 0.54 0.51 0.48 0.46 0.46 0.46 0.46 0.44 0.40 0.38 0.38 0.38 0.38 0.39 0.37 0.33 0.31 0.31"}, "peaks_in_eV_(and_Mb)": {"r²SCAN, whole hole": "535.0 (0.87), 537.6 (1.02)", "r²SCAN, half a hole": "537.5 (1.18), 545.8 (0.49)", "LAK, whole hole": "534.8 (0.83), 537.5 (1.00)"}, "edge_eV": {"r²SCAN, whole hole": 532.03, "r²SCAN, half a hole": 532.14, "LAK, whole hole": 531.99}, "mean_energy_eV": {"r²SCAN, whole hole": 538.84, "r²SCAN, half a hole": 539.11, "LAK, whole hole": 538.8}}, "change_from_the_perfect_film_eV": {"edge": {"r²SCAN, whole hole": -0.25, "r²SCAN, half a hole": -0.03, "LAK, whole hole": -0.21}, "mean energy": {"r²SCAN, whole hole": 0.67, "r²SCAN, half a hole": 0.66, "LAK, whole hole": 0.65}}, "run_times": ["r²SCAN ground state, with core levels and field gradients, in VASP, 2 runs (161 to 162 atoms): 475 to 715 s each on 16 vCPUs (AMD EPYC, Intel Xeon).", "r²SCAN single point with a core hole, and its absorption at that density, in VASP, 2 runs (161 to 162 atoms): 1,224 to 1,799 s each on 16 vCPUs (AMD EPYC, Intel Xeon).", "r²SCAN single point with half a core hole, and its absorption at that density, in VASP, 2 runs (161 to 162 atoms): 1,497 to 2,063 s each on 16 vCPUs (Intel Xeon).", "LAK single point with a core hole, and its absorption at that density, in VASP, 2 runs (161 to 162 atoms): 1,193 to 1,567 s each on 16 vCPUs (AMD EPYC).", "LAK ground state, with core levels and field gradients, in VASP, 2 runs (161 to 162 atoms): 524 to 675 s each on 16 vCPUs (Intel Xeon)."]}